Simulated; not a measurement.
{"material": "amorphous Hf₈₂Sc₁₈ oxynitride with 24% N", "nominal_atomic_percent": {"Hf": 30.31, "N": 15.13, "O": 47.91, "Sc": 6.65}, "how_its_cells_were_made": "The learned potential PET-MAD-S 1.6 cooled 6 melts of about 101 atoms (starting temperature 4200 to 4500 K) at 93 to 99 K/ps, with its pressure corrected to DFT's, to 45% of their starting temperature, and then to 300 K in a few ps. VASP, in r²SCAN+rVV10 without spin, then relaxed each glass's atoms and volume at 0 K. Springs kept the hot anions from pairing. So fast a quench leaves more disorder than a real glass has, and the composition may really crystallise or unmix.", "cell": "Number 5 of 6. One cell's values scatter about the glass's.", "atoms_in_the_cell": {"Hf": 30, "N": 15, "O": 48, "Sc": 7}, "structure": {"method": "A learned potential's quench, last relaxed in r²SCAN+rVV10 by our DFT code.", "cubic_cell_side_angstrom": 10.781, "positions_angstrom": {"Hf": [[7.14, 9.67, 9.36], [8.8, 4.53, 9.85], [7.46, 0.92, 4.05], [4.82, 9.54, 4.41], [8.55, 8.75, 4.55], [4.06, 4.27, 0.44], [5.47, 3.54, 4.14], [1.12, 8.55, 4.53], [6.7, 1.54, 0.97], [10.16, 5.22, 4.23], [8.05, 4.19, 2.15], [4.09, 1.13, 9.82], [1.69, 6.38, 7.8], [5.77, 9.2, 1.45], [10.15, 10.49, 6.94], [2.45, 1.09, 5.67], [3.54, 7.26, 2.53], [5.42, 1.25, 6.89], [2.72, 5.03, 5.43], [0.02, 0.98, 3.82], [4.27, 9.13, 7.56], [0.65, 5.73, 1.04], [10.66, 3.2, 7.34], [2.26, 10.18, 1.91], [9.19, 1.55, 9.64], [9.61, 10.17, 1.41], [1.14, 2.53, 0.27], [8.73, 6.83, 7.12], [5.84, 6.58, 4.65], [2.41, 3.0, 3.13]], "N": [[3.48, 3.1, 5.02], [6.6, 2.19, 5.38], [10.66, 3.52, 9.74], [4.09, 10.69, 5.95], [6.82, 8.14, 0.16], [2.28, 1.01, 3.61], [0.33, 9.91, 2.83], [1.02, 10.27, 5.65], [3.79, 8.92, 1.17], [2.92, 8.95, 3.67], [9.7, 5.51, 2.19], [5.54, 7.94, 3.13], [8.18, 2.89, 0.27], [2.54, 0.94, 0.38], [5.75, 10.56, 8.16]], "O": [[1.98, 4.18, 1.26], [8.95, 0.93, 2.6], [9.34, 8.72, 6.43], [7.68, 7.07, 5.31], [8.74, 2.97, 8.11], [1.35, 9.1, 0.11], [1.6, 6.48, 9.96], [1.23, 4.49, 4.07], [9.4, 4.85, 6.25], [5.94, 2.97, 7.92], [1.38, 4.41, 7.08], [3.85, 6.27, 0.79], [7.68, 5.4, 8.31], [5.98, 0.11, 2.72], [8.55, 0.09, 8.34], [3.19, 10.25, 9.01], [10.5, 6.75, 7.98], [10.64, 0.78, 0.08], [3.95, 5.83, 4.05], [7.63, 7.95, 8.37], [4.94, 7.96, 9.06], [2.97, 3.24, 9.85], [0.39, 2.12, 5.67], [5.0, 5.01, 9.61], [2.58, 8.07, 8.1], [3.62, 1.86, 7.76], [9.4, 8.73, 0.07], [10.12, 7.35, 4.3], [5.58, 10.78, 0.01], [4.23, 3.49, 2.39], [8.37, 8.87, 2.5], [5.91, 4.81, 5.72], [0.55, 2.33, 2.26], [9.83, 6.24, 10.51], [6.87, 9.92, 4.9], [9.0, 3.62, 3.86], [8.05, 0.2, 0.08], [7.47, 5.47, 0.44], [6.76, 2.55, 2.74], [4.94, 8.07, 5.85], [0.19, 1.29, 8.21], [6.56, 5.12, 3.22], [3.55, 5.54, 7.2], [5.26, 2.55, 0.1], [0.15, 9.45, 8.45], [1.5, 6.94, 2.3], [1.62, 6.85, 5.72], [9.18, 0.16, 5.02]], "Sc": [[8.44, 7.22, 1.07], [6.33, 6.59, 9.6], [10.77, 7.94, 9.71], [1.32, 10.61, 9.55], [4.16, 3.89, 8.17], [7.35, 3.8, 6.78], [3.18, 7.93, 10.22]]}}, "density": {"method": "The volume that VASP's r²SCAN+rVV10 gave after the learned potential's quench.", "known_error": "It was 4% from the measured density (root mean square) in 45 oxide glasses and dense films.", "g_per_cm3": 8.81}, "thermal_conductivity": {"method": "Calculated by the harmonic theory of Allen and Feldman, in r²SCAN+rVV10 without spin, by our plane-wave PAW DFT code. That relaxed the cell's atoms again at its volume, to 0.003 eV/Å, and found its force constants by perturbation theory, at 500 eV and Γ. They were interpolated to 4×4×4 wavevectors, with the long-ranged forces of the Born charges. A mode's diffusivity sums its couplings to the others by the heat flux, and we gave that sum's delta function a Gaussian's standard deviation of 1.1 meV, which is four spacings of the lower half of the modes. The modes have Bose–Einstein statistics, and the structure is frozen at every temperature. Anharmonicity, the long free paths of sound waves, any electrons' heat and a film's interfaces are left out.", "known_error": "It usually reads low, and it failed its check on films. For about 55 bulk oxide glasses at room temperature, it gave a median 0.8 of the measured value, and 0.65 to 1.1 for eight in ten. About a quarter of those were measured as diffusivities, which we multiplied by our own heat capacities. For 19 oxide and nitride films the median was 0.8 too, but that range was 0.5 to 1.6, and it predicted the changes between one laboratory's films no better than assuming none. In–Zn and In–Ga–Zn oxides read 0.45 to 0.75, and no oxide of Hf or Zr could be checked. Other temperatures are nearly unchecked, and the cold values can be much lower still, as Si₃N₄'s was at 100 K.", "at_300_k_w_per_m_k": 0.862, "along_x_y_and_z_at_300_k_w_per_m_k": [0.825, 0.895, 0.866], "by_temperature_w_per_m_k": {"100 K": 0.424, "150 K": 0.585, "200 K": 0.708, "250 K": 0.798, "300 K": 0.862, "400 K": 0.942, "500 K": 0.987, "600 K": 1.01}}, "dielectric_response": {"method": "Perturbation theory in r²SCAN+rVV10 by our DFT code, on a shifted 2×2×2 mesh, with the ions' part from the harmonic modes at Γ. One soft mode can dominate that part in a cell.", "known_error": "These weren't themselves checked against measurements. In 356 oxide cells both constants were a median 2% above those of a method in VASP, whose static constant erred by about 25% against measured oxides. That one was 1.6 to 1.8 times too high for five of nine films with much La or Zr, and only 0.4 to 0.6 of the four highest measured constants, those of Nb₂O₅, SrTa₂O₆, LaLuO₃ and a bismuth borate.", "electronic_dielectric_constant": 5.16, "static_dielectric_constant": 24.4, "mean_born_charges_e": {"Hf": 4.92, "N": -3.23, "O": -2.63, "Sc": 3.87}}, "run_times": ["r²SCAN+rVV10 relaxation, perturbation theory with a field and Allen–Feldman sums in our DFT code (100 atoms): 989 s on 16 vCPUs (AMD EPYC)."]}